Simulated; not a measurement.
{"title": "The binding of Cl–O pairs in Rh", "host": {"structure": "face-centred cubic", "space_group": "Fm-3m (225)", "sites_in_the_supercell": 108, "its_shortest_side_Å": 11.4}, "method": "Plane-wave PAW DFT in VASP 6.6.1, at 0 K and with no zero-point energy, in one periodic supercell of the ideal crystal. The learned potential PET-MAD proposed starts, and r²SCAN relaxed them. PBEsol and RPBE are single points on those structures, scaled to each one's own volume, and might themselves prefer others. All three share r²SCAN's corrections for a denser k-mesh and for elastic images. Relaxations were at a fixed lattice, at 420 eV on a 2×2×2 shifted mesh. The pairs' began shaken, and any symmetry that they nearly ended with was then made exact. The guests' values are from final single points at 500 eV, on a 4×4×4 shifted mesh, with Gaussian smearing of 0.2 eV extrapolated to none. The denser mesh is 6×6×6 shifted, with r²SCAN's density held, so VASP warns of its stress and forces, which aren't used. The potential relaxed 84 placings of the pair, and r²SCAN 4 of those: the nearest few, and the potential's lowest. So a lower form, or a bound one further apart, can have been missed. Of the forms that the potential's lowest led to, 1 lay over 0.12 eV above r²SCAN's lowest at the relaxations' settings, and went no further. Sites are compared without the correction for images, with a replaced atom going to the bulk. No run with a guest had spin.", "definitions": "A binding energy is the total energy of the two lone guests' cells, less that of the pair's cell and the perfect one, so it's positive where they attract. It's corrected for each cell's elastic energy with its periodic images, by point dipoles in an anisotropic continuum, from r²SCAN's stresses and stiffness in all three methods. Each guest is on the site that r²SCAN found lowest for it alone, of those listed as tried, and may shift in a pair. Only the lowest place of each sort is given, and another, such as a second kind of void, can lie within 0.03 eV. The host lacks only the atoms that the guests replace. No further vacancy, antisite or third guest takes part, and nothing precipitates, though any of those may lie far lower. Spins are collinear, with no spin–orbit coupling. A relaxation volume is that by which the free crystal would swell, and a moment is that in the atom's own sphere. A guest's neighbours are the host's atoms up to 0.35 Å beyond its nearest. A lone guest's offset of under 0.1 Å from its site may only be left from a shaken start.", "lab_check": "Pairs of a substitutional and an interstitial guest missed our mark against measurements. For O with Ti, V and Ta in Nb, r²SCAN binds too weakly by 0.19, 0.14 and 0.24 eV (27, 25 and 80%), so its mean error is 37% of their mean binding, where the mark was 30%. The signs and the order are right. Those measurements (Lauf and Altstetter, Acta Metall. 27, 1979) rest on a model of trapping in alloys of a few per cent. No other host, and no interstitial but O, was checked.", "known_errors": "The cell's size is probably the largest error. Going from 108 to 256 atoms moved r²SCAN's binding energy of the closest pair by 0.004 eV (2%) for Al–Al in Cu and 0.005 (10%) for Cu–Cu in Al, but by 0.08 (48%) for Ti–O in Al, whose greatest fell by 0.06 (60%). So one of under about 0.1 eV may be the cell's, even where the methods agree. Relaxing at the coarser settings can leave 0.02 eV, which is 20% of a weak binding of 0.1 eV. In five cases, denser meshes moved r²SCAN's by up to 0.024 eV (at most 14% of a case's largest), and the other two methods', with the shared correction, by up to 0.04 (at most 42%). In two, a higher cutoff with harder datasets moved them by up to 0.008 eV (5%). Those tests moved a lone guest's relaxation volume by up to 1.3 Å³ (20%). A harder search with the same potential, from another seed, found no lower pair in 6 of 6 cases. All these tests were in Al or Cu, but for one of the self-consistent mesh in Mo. Halving the smearing moves a binding energy by 0.005 eV on average (5% of a weak one), and by up to 0.025. No second code has repeated these values.", "host's_volume_per_atom_Å³": {"r²SCAN": 13.77, "PBEsol": 13.5, "RPBE": 14.31}, "lone_guests_in_r²SCAN": {"Cl": {"site": "in place of Rh", "other_sites_tried_eV_above_it": {"between the sites": 2.55}, "neighbours_Å": "2 Rh at 2.43, 1 Rh at 2.58, 2 Rh at 2.62, 2 Rh at 2.77", "off_its_site_Å": 0.39, "Bader_charge": -0.4, "relaxation_volume_Å³": 4.0, "principal_elastic_dipoles_eV": [6.6, 6.9, 7.3]}, "O": {"site": "between the sites", "other_sites_tried_eV_above_it": {"off-centre in a vacancy of Rh": 0.26}, "neighbours_Å": "4 Rh at 1.91", "Bader_charge": -0.85, "relaxation_volume_Å³": 11.9, "principal_elastic_dipoles_eV": [20.9, 20.9, 20.9]}}, "pairs": [{"distance_Å": 2.3, "binding_energy_eV": {"r²SCAN": 0.983, "PBEsol": 1.112, "RPBE": 1.002}, "of_which_the_corrections_eV": {"for_images": 0.015, "to_the_densest_mesh": 0.018}, "r²SCAN": {"shared_neighbours": 0, "change_in_relaxation_volume_Å³": -1.4, "host's_largest_move_Å": 0.23, "Cl": {"neighbours_Å": "3 Rh at 2.28", "off_its_site_Å": 0.68, "Bader_charge": -0.32}, "O": {"neighbours_Å": "3 Rh at 1.89", "Bader_charge": -0.81}}}, {"distance_Å": 3.1, "binding_energy_eV": {"r²SCAN": 0.308, "PBEsol": 0.287, "RPBE": 0.298}, "of_which_the_corrections_eV": {"for_images": 0.029, "to_the_densest_mesh": 0.01}, "r²SCAN": {"shared_neighbours": 0, "change_in_relaxation_volume_Å³": 0.2, "host's_largest_move_Å": 0.29, "Cl": {"neighbours_Å": "1 Rh at 2.38, 2 Rh at 2.43, 2 Rh at 2.73", "off_its_site_Å": 0.46, "Bader_charge": -0.41}, "O": {"neighbours_Å": "2 Rh at 1.91, 1 Rh at 1.92, 1 Rh at 1.94", "Bader_charge": -0.86}}}, {"distance_Å": 4.24, "binding_energy_eV": {"r²SCAN": 0.127, "PBEsol": 0.151, "RPBE": 0.096}, "of_which_the_corrections_eV": {"for_images": 0.02, "to_the_densest_mesh": 0.011}, "r²SCAN": {"shared_neighbours": 1, "change_in_relaxation_volume_Å³": -1.2, "host's_largest_move_Å": 0.48, "Cl": {"neighbours_Å": "1 Rh at 2.43, 1 Rh at 2.45, 1 Rh at 2.49, 1 Rh at 2.55, 1 Rh at 2.72, 1 Rh at 2.76", "off_its_site_Å": 0.33, "Bader_charge": -0.42}, "O": {"neighbours_Å": "1 Rh at 1.92, 1 Rh at 1.93, 2 Rh at 1.94", "Bader_charge": -0.85}}}], "greatest_binding_energy_of_these_eV": {"r²SCAN": 0.983, "PBEsol": 1.112, "RPBE": 1.002}, "the_methods'_agreement": {"the_closest_form": "attracts in r²SCAN, PBEsol and RPBE", "each_method's_lowest_form": "attracts in r²SCAN, PBEsol and RPBE", "methods_that_prefer_another_form_than_r²SCAN's_by_over_0.02_eV": "none"}, "pairing_constant": {"about": "The number of pairs over the product of the lone guests' numbers, all three counted per host atom, in a dilute solution at equilibrium. It's summed over the listed forms that bind, each by its number of orientations, and has no vibrational or magnetic entropy, so it's good only to an order of magnitude at best. It's less sure where a lone guest rattles on its site, as F does in Cu, whose 24 orientations could as well count as one. The guests may not move fast enough to reach it.", "log10_at_100_°C": {"r²SCAN": 12.5, "PBEsol": 14.2, "RPBE": 12.8}, "log10_at_400_°C": {"r²SCAN": 6.6, "PBEsol": 7.5, "RPBE": 6.7}}, "atoms_near_r²SCAN's_lowest_pair_Å": "Cl 0.00 0.00 0.00; O -1.33 1.33 -1.33; Rh -2.42 2.42 -0.25; Rh -2.42 0.25 -2.42; Rh -0.25 2.42 -2.42; Rh 1.58 0.44 1.58; Rh -0.44 -1.58 1.58; Rh 1.58 -1.58 -0.44; Rh -2.34 0.40 1.55; Rh -0.40 2.34 1.55; Rh 1.55 2.34 -0.40; Rh -2.34 -1.55 -0.40; Rh 1.55 0.40 -2.34; Rh -0.40 -1.55 -2.34; Rh -4.21 0.39 -0.39; Rh -0.39 4.21 -0.39; Rh -0.39 0.39 -4.21; Rh -2.30 2.30 -4.21; Rh -4.21 2.30 -2.30; Rh -2.30 4.21 -2.30", "doubts": ["Some of these results are doubtful; see the notes after them."], "notes_on_the_results": {"doubts": ["r²SCAN's binding energy is still +0.13 eV in the farthest form, so further shells, and the guests' periodic images, may matter too."]}, "run_times": ["a reference's energy against its size, by r²SCAN in VASP (1 atoms): 79 s on 32 vCPUs (AMD EPYC).", "a reference's energy against its size, by PBEsol in VASP (1 atoms): 105 s on 32 vCPUs (AMD EPYC).", "a reference's energy against its size, by RPBE in VASP (1 atoms): 43 s on 32 vCPUs (AMD EPYC).", "a relaxation by r²SCAN at the quick settings, in VASP, 13 runs (108 to 109 atoms): 1,771 to 4,862 s each on 32 vCPUs (AMD EPYC, Intel Xeon).", "the strained host, for its stiffness, by r²SCAN in VASP, 6 runs (1 atoms): 308 to 544 s each on 32 vCPUs (AMD EPYC, Intel Xeon).", "tests of the perfect cell for a distortion and a moment, by r²SCAN in VASP (108 atoms): 8,045 s on 32 vCPUs (AMD EPYC).", "a single point by r²SCAN at the final settings, and on a denser mesh with its density held, in VASP, 8 runs (108 to 109 atoms): 3,075 to 50,521 s each on 32 vCPUs (AMD EPYC, Intel Xeon).", "a search with the learned potential PET-MAD, 8 runs: 23 to 212 s each on 8 vCPUs (AMD EPYC, Intel Xeon).", "a single point by PBEsol at the final settings, in VASP, 6 runs (108 to 109 atoms): 488 to 9,293 s each on 32 vCPUs (AMD EPYC, Intel Xeon).", "a single point by RPBE at the final settings, in VASP, 6 runs (108 to 109 atoms): 757 to 9,517 s each on 32 vCPUs (AMD EPYC)."]}